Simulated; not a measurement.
{"formula": "Lu2ZnS4", "space_group": "Pnma", "property": "Bader charges", "method": {"name": "r²SCAN, with Bader's analysis of the density", "program": "our DFT code", "known_error": "In our tests on over 100 crystals, our DFT code's and VASP's mean charges of an element differed by 0.01 e in the median, and by about 0.3 e at most, in perchlorates, where our DFT code's match a calculation with all the electrons."}, "notes": ["A Bader charge is not an oxidation state: in a salt it's usually smaller, and in an alloy it also counts how the atoms share the space.", "Our own script averages the atoms' charges, and gives any maximum of the density on a bond between two like atoms of a non-metal or metalloid to those atoms.", "The remaining notes are on the crystal's structure and ground state.", "The gap in r²SCAN is typically 20 to 30% too narrow, by our tests."], "structure": {"cell": {"a": 13.235, "b": 7.691, "c": 6.239}, "sites": [["Lu", "4a", 0, 0, 0], ["Lu", "4c", 0.235, 0.25, 0.4974], ["Zn", "4c", 0.4086, 0.25, 0.9129], ["S", "4c", 0.0714, 0.25, 0.745], ["S", "4c", 0.4099, 0.25, 0.2775], ["S", "8d", 0.168, 0.5106, 0.2434]], "relaxed_in": "r²SCAN", "starting_structure": "a calculated one from the Materials Project"}, "values": {"mean_charges_e": {"Lu": 2.03, "Zn": 0.96, "S": -1.25}, "mean_basin_volumes_Å3": {"Lu": 13.9, "Zn": 13.2, "S": 29.4}}, "ground_state": {"method": "r²SCAN", "program": "our DFT code", "energy_above_hull_meV_per_atom": 12, "magnetic_order": "none"}, "run_times": {"this_property": ["Our DFT code, r²SCAN single point with Bader charges (28 atoms, 72 k-points): 30 s on 16 vCPUs (AMD EPYC)."]}}